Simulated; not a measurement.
{"formula": "GaGeO3", "space_group": "P-31m", "property": "point defect", "of": {"defect": "O vacancy"}, "method": {"name": "DD-RSH-CAM supercell at one k-point, with the atoms held where r²SCAN left them after a search in PBEsol, and corrected for its size", "program": "VASP 6.6.1, with our DFT code for the band gap and the permittivities, and pydefect 0.10.1 for the correction", "known_error": "Seven anion vacancies' levels were 0.2 eV from measured ones on average."}, "notes": ["Charges from +2 to −2 were calculated, in a supercell of 80 atoms whose images lie 9.9 Å apart. There, at one mean-value k-point, away from Γ, VASP relaxed twelve defect structures with PBEsol, and then, with r²SCAN, the best at each charge that the defect held. A relaxation stops, often at its first step in the second functional, once it is predicted to gain under 4 meV more in the first or 8 meV in the second, and that gain is counted. One that runs out of steps may have up to 50 meV left. The size correction (after Kumagai and Oba) uses a static permittivity of 8.2 to 11.0 by axis.", "Only the nearest neighbours are listed, so longer bonds may be left out.", "In our tests on nine oxides of Zn, Cd or main-group metals, DD-RSH-CAM's gap was always wider than the measured one, by 0.7 eV on average. So this gap may be too wide, and levels may lie nearer one edge or both than is given.", "The remaining notes are on the crystal's structure and ground state.", "The gap in r²SCAN is typically 20 to 30% too narrow, by our tests."], "caution": "Some of these results are doubtful; see the notes after them.", "structure": {"cell": {"a": 4.956, "c": 5.845}, "sites": [["Ga", "2c", "1/3", "2/3", 0], ["Ge", "2e", 0, 0, 0.2933], ["O", "6k", 0.3378, 0, 0.1868]], "relaxed_in": "r²SCAN", "starting_structure": "a calculated one from the Alexandria database"}, "values": {"host_band_gap_eV": 5.46, "stable_charges": [2, 1, 0], "transition_levels": [{"charges": "+2/+1", "above_valence_band_eV": 2.58, "below_conduction_band_eV": 2.88}, {"charges": "+1/0", "above_valence_band_eV": 2.83, "below_conduction_band_eV": 2.62}]}, "ground_state": {"method": "r²SCAN", "program": "our DFT code", "energy_above_hull_meV_per_atom": 44, "magnetic_order": "none"}, "notes_on_the_results": {"notes": ["VASP then ran DD-RSH-CAM on three of the defect's structures and on the perfect cell, with the atoms held. Those are the states that were stable in r²SCAN or might become so, and the hybrid hasn't tested any other charge. The valence-band top is the perfect cell's highest level, moved by r²SCAN's step from its k-point to the true top, and the gap of 5.5 eV is DD-RSH-CAM's by our DFT code. DD-RSH-CAM's share of exact exchange falls from 100% at short range to 27% at long range, which is the inverse of the crystal's electronic permittivity, and is half way between at 0.3 Å.", "As the Fermi level rises through the gap, the defect's charge goes from +2 to +1, then 0. (+2/+1) lies 2.58 eV above the valence-band top and 2.88 eV below the conduction-band bottom. (+1/0) lies 2.83 eV above the valence-band top and 2.62 eV below the conduction-band bottom. No negative state was found to be stable in the gap.", "Counting from the valence-band top, the study from r²SCAN's energies, in HSE06's gap of 3.9 eV, has (+2/+1) at 1.40 eV; (+1/0) at 1.64 eV. That puts (+2/+1) 2.53 eV and (+1/0) 2.29 eV below HSE06's conduction-band bottom.", "At a charge of 0, its nearest Ge (at first 1.79 Å away) moves about 0.3 Å inwards, and its 2 nearest Ga (at first 1.97 Å away) move about 0.1 Å outwards. At a charge of +1, with one unpaired electron and 42% of the atoms' spin on one Ge, its nearest Ge (at first 1.79 Å away) moves about 0.05 Å inwards, and its 2 nearest Ga (at first 1.97 Å away) move about 0.2 Å outwards. At a charge of +2, one Ge atom nearby moves 1.1 Å away from the site, and then has 3 O at 1.76 to 2.05 Å.", "At a charge of +1, DD-RSH-CAM leaves a force of 1.2 eV/Å, net of any in the perfect cell, on an atom, so that state might gain up to some tenths of an eV by relaxing."]}, "run_times": {"this_property": ["Our DFT code, r²SCAN DFPT permittivity and Born charges with their ground state (10 atoms, 81 k-points, further k-points of its own for the field's response): 28 s on 4 vCPUs (Intel Xeon 6975P-C).", "Our DFT code, RPA@r²SCAN dielectric matrix at one q-point with its ground state (10 atoms, 3 k-points, 1,116 empty bands, 150 eV screening cutoff): 7 s on 16 vCPUs (AMD EPYC).", "Our DFT code, DD-RSH-CAM single point (10 atoms, 81 k-points): 18 s on 16 vCPUs (AMD EPYC).", "Our DFT code, DD-RSH-CAM's screened stand-in single point with band energies (10 atoms, 81 k-points, bands at 2 k-points): 37 s on 16 vCPUs (AMD EPYC).", "Our DFT code, r²SCAN single point (10 atoms, 81 k-points): 6 s on 4 vCPUs (Intel Xeon Platinum 8259CL).", "Our DFT code, HSE06 single point with band energies (10 atoms, 81 k-points, bands at 2 k-points): 30 s on 16 vCPUs (AMD EPYC).", "Our DFT code, r²SCAN single point with band energies (10 atoms, 180 k-points, bands at 4 k-points): 7 s on 4 vCPUs (AMD EPYC).", "Our DFT code, r²SCAN DFPT Γ-point phonons, permittivity and Born charges with their ground state (10 atoms, 81 k-points, further k-points of its own for the field's response): 43 s on 4 vCPUs (AMD EPYC 9R45).", "pydefect, finite-size charge corrections, 13 runs: 2 to 3 s each on 4 vCPUs (AMD EPYC), summing to 35 s.", "Its runs, timed or not, include those on the perfect crystal, and the semilocal search for the defect's structures."]}}